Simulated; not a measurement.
{"formula": "Tl3PaV2Te6", "space_group": "C2/m", "property": "a calculation that gave no result", "of": {"calculation": "a fit to the energies of spin orders", "settings": {"transition": "Curie"}}, "method": {"name": "a fit to the energies of spin orders, for the crystal as relaxed in r²SCAN+rVV10", "program": "The DFT code for the ground state"}, "notes": ["The remaining notes are on the crystal's structure and ground state.", "Few compounds of Pa have been made, so a missing competing phase is likelier than usual.", "A partly filled 5f shell has several states in r²SCAN, and a calculation can end in one that is up to 0.1 eV per atom above the lowest, with another gap and another ranking of the magnetic orders.", "With moments on an open 5f shell, the gap in r²SCAN+rVV10 was typically one to two thirds of HSE06's in our tests, both without spin–orbit coupling, which may narrow them.", "r²SCAN+rVV10 can choose the wrong magnetic order, or give one to a crystal that really has none."], "caution": "The crystal's structure or ground state is in some doubt; see the notes after the results.", "structure": {"cell": {"a": 7.219, "b": 12.467, "c": 8.512, "beta": 106.44}, "sites": [["Tl", "2a", 0, 0, 0], ["Tl", "4g", 0, 0.3407, 0], ["Pa", "2d", 0, 0.5, 0.5], ["V", "4h", 0, 0.1679, 0.5], ["Te", "4i", 0.2155, 0, 0.6983], ["Te", "8j", 0.2427, 0.3254, 0.704]], "relaxed_in": "r²SCAN+rVV10", "starting_structure": "a calculated one from the Alexandria database"}, "ground_state": {"method": "r²SCAN+rVV10", "program": "dft", "energy_above_hull_meV_per_atom": 0, "magnetic_order": "ferromagnetic"}, "notes_on_the_results": {"notes": ["The calculation in r²SCAN+rVV10 gave no ordering temperature. The couplings were to be fitted to the energies of collinear orders. 15 runs were made, in cells of up to 24 atoms, of which 11 are left out, for moments that changed their sizes or directions. The k-meshes have 24 to 48 points. That leaves too few to fix the couplings, so there are no values. Spins that turn over or change size with their order don't follow a Heisenberg model.", "The remaining notes are on the crystal's structure and ground state.", "The ground state's moments on protactinium are the spins alone, without the orbital moments that spin–orbit coupling brings. The real moments on protactinium, and their order, may be quite different, or they may vanish."]}, "run_times": {"this_calculation": ["r²SCAN+rVV10 single point, 15 runs (spin-polarised): from 7 s (12 atoms, 48 k-points) to 59 s (24 atoms, 30 k-points) on 16 vCPUs, summing to 6.5 min."]}}